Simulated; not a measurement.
{"property": "migration barrier of a dopant or an impurity", "host": "CdTe", "host_structure": "zinc-blende", "guest": "As", "defect": "interstitial As", "charge": 1, "unpaired_electrons": 0, "choice_of_charge": "A rough first look in r²SCAN tried the charges +3, +1, 0 and −1. This one was taken as the lowest of those over part of the gap. It needn't be the stable one at a given Fermi level.", "definition": "The highest point of the lowest path that was found on which the guest can travel without end in at least one direction, counted from the defect's lowest form (a form is a relaxed local minimum), at a fixed charge and spin. As for diffusion in equilibrium, the path needn't pass through that form, though a guest that starts there has to get out of it first. The guest may take a host atom's site while that atom stays beside it (within 3.3 Å for the lowest form, unless the path has a lower one, and about 4.7 Å on the way, or 0.3 Å more in the larger cell). It leaves out the energy to form the defect, and any trapping at others.", "method": "Plane-wave PAW DFT in our DFT code, on the host's r²SCAN lattice, with the supercell fixed and all atoms free. Forms were relaxed from many starts and joined by climbing-image elastic bands, in r²SCAN at 420 eV, in 64 sites with 2×2×2 k-points. The search then went on from its low forms and hops in 128 sites with one mean-value k-point. In all it took 98 relaxations and 72 bands in r²SCAN. r²SCAN's barrier is from single points on the deciding structures, at 520 eV with 2×2×2 k-points. HSE06's adds to each of those the change from r²SCAN to HSE06 in the 64-site cell, where both relaxed the forms and the bands. HSE06 had no search of its own. The barrier has no spin polarisation. Single points at 420 eV, with the searches' k-points, then tested the lowest form and the highest saddle against r²SCAN's triplet and, if that lay under 2.5 eV above, against a start with opposite spins. Warnings about magnetism can come from those. A charged cell has a uniform background, and no correction, which would nearly cancel in a barrier. There is no zero-point, thermal, spin–orbit or added dispersion term.", "known_errors": "Against measured barriers of interstitials, r²SCAN missed 13 in covalent semiconductors, mostly silicon, by 0.11 eV on average (at worst 0.75 too low); 5 of H, Li and He in TiO₂, SnO₂ and In₂O₃ by 0.42 eV on average (at worst 1.15 too low); and 10 loosely measured ones, most in nitrides, by 0.43 eV on average (at worst 1.15 too low). HSE06 did about as well. None was of a halogen or in HfO₂, ZrO₂ or Al₂O₃, and a measured barrier can include trapping or be along a harder direction. The search can miss a lower form or path. A second one, with other random starts and twice the effort, moved 3 of 97 barriers by over 0.1 eV. VASP, on the same structures, came within 0.02 eV of 18 r²SCAN barriers of closed-shell defects in hosts with a gap, on average, and 0.11 at worst.", "migration_barrier_eV": {"r2SCAN": 0.59, "HSE06": 0.62}, "r2SCAN_barrier_is_for_travel": "in all three dimensions", "directions": {"about": "These are r²SCAN's as relaxed, and those by extent count from form A. Directions and planes are in the conventional cell, and stand for their equivalents, which together may span more dimensions than one path does. All but the lowest had a lighter search, and so are upper bounds.", "r2SCAN_barriers_by_extent_of_travel_eV": {"in all three dimensions": 0.61}}, "path": {"about": "Structures and energies here are r²SCAN's as relaxed, before the final single points, and energies count from form A. A letter stands for all of a form's copies by symmetry, and a hop may be taken either way. Up to five of the lowest forms are listed, with those on the path. Other atoms than those named may lie well off their sites.", "forms": {"A": {"r2SCAN_energy_eV": 0.0, "is": "As between the sites. Nearest to the guest are 1 Cd at 2.57 Å and 2 Te at 2.66 to 2.67 Å."}, "B": {"r2SCAN_energy_eV": 0.26, "is": "As between the sites. Nearest to the guest are 3 Te at 2.79 to 2.81 Å and 3 Cd at 2.94 to 2.97 Å."}, "C": {"r2SCAN_energy_eV": 0.51, "is": "As 0.5 Å from a site of Te, with a displaced Te atom 2.6 Å from it. Nearest to the guest are 1 Te at 2.60 Å and 3 Cd at 2.65 to 2.69 Å."}, "D": {"r2SCAN_energy_eV": 0.52, "is": "As between the sites, with a displaced Te atom 2.5 Å from it. Nearest to the guest are 1 Te at 2.46 Å and 2 Cd at 2.65 to 2.67 Å."}, "E": {"r2SCAN_energy_eV": 0.75, "is": "As on a site of Te, with a displaced Te atom 2.7 Å from it. Nearest to the guest are 1 Te at 2.66 Å and 4 Cd at 2.67 to 2.90 Å."}}, "hops": [{"hop": 1, "between": ["B", "A"], "largest_moves": "As by 1.4 Å", "r2SCAN_energies_along_it_eV": [0.27, 0.3, 0.31, 0.21, 0.03, -0.01]}, {"hop": 2, "between": ["A", "A"], "largest_moves": "As by 2.2 Å", "r2SCAN_energies_along_it_eV": [0.02, 0.26, 0.38, 0.61, 0.37, 0.25, 0.0], "is_the_highest": true}, {"hop": 3, "between": ["A", "A"], "largest_moves": "Cd by 1.7 Å and As by 0.6 Å", "r2SCAN_energies_along_it_eV": [0.02, 0.04, 0.21, 0.21, 0.09, 0.03, 0.02]}], "a_sequence_of_hops_that_repeats": [1, 1, 2, 3], "at_the_highest_saddle": "Nearest to the guest are 1 Te at 2.54 Å and 1 Cd at 2.66 Å."}, "r2SCAN_as_relaxed_by_sites_in_the_supercell_eV": {"64": 0.58, "128": 0.61, "64, for the larger cell's form and saddle": 0.58}, "structures": {"about": "The cells are the host's r²SCAN ones. The atoms are those within 4.5 Å of the guest, in Å from it, as r²SCAN relaxed them. The saddle needn't lie beside the lowest form.", "space_group": "F-43m (216)", "conventional_cell_ang": [[6.557, 0.0, 0.0], [0.0, 6.557, 0.0], [0.0, 0.0, 6.557]], "supercell_ang": [[0.0, 13.115, 13.115], [13.115, 0.0, 13.115], [13.115, 13.115, 0.0]], "lowest_form": ["As 0.00 0.00 0.00", "Cd 2.37 -0.71 0.70", "Te -0.73 -2.43 -0.83", "Te -0.73 0.83 2.42", "Cd -2.26 -0.74 -2.60", "Cd -2.26 2.60 0.74", "Cd 1.24 2.42 -2.42", "Te 3.42 1.11 -1.11", "Te -3.82 0.88 -0.89", "Te -0.42 4.08 -0.83", "Te -0.42 0.83 -4.08"], "highest_saddle": ["As 0.00 0.00 0.00", "Te -1.79 1.75 -0.44", "Cd 0.70 -0.69 -2.47", "Cd 0.67 3.02 0.87", "Cd -3.01 -0.71 0.88", "Te 2.25 1.02 2.16", "Te -1.05 -2.30 2.19", "Te 2.45 -2.48 -1.02", "Cd 0.58 -0.60 3.84", "Cd 3.97 -0.72 0.57", "Cd 0.68 -3.99 0.58"]}, "warnings_in_any_run_including_those_set_aside": {"cutoff_below_recommended": "The cutoff of 420 eV is below the recommended 500 eV.", "neb_end_point": "The last end point has a residual force of 0.0984 eV/Å, so the barrier from this end point is underestimated.", "lost_moment": "An atom or the cell lost its initial magnetic moment."}, "run_times": ["a first look at one charge, with several r²SCAN relaxations side by side, in our DFT code (65 atoms): 1,866 s on 16 vCPUs (AMD EPYC).", "a stretch of the search, which is many r²SCAN relaxations and elastic bands, in our DFT code, 15 runs (65 to 129 atoms): 3,132 to 7,927 s each on 16 vCPUs (AMD EPYC).", "r²SCAN single point, in our DFT code, 2 runs (65 atoms): 126 to 147 s each on 16 vCPUs (AMD EPYC).", "r²SCAN single point, at the higher cutoff and on the finer mesh, in our DFT code, 4 runs (129 atoms): 411 to 480 s each on 16 vCPUs (AMD EPYC).", "relaxations in r²SCAN and then in HSE06, in our DFT code (65 atoms): 797 s on 16 vCPUs (AMD EPYC).", "elastic bands in r²SCAN and then in HSE06, with their ends' relaxations, in our DFT code, 3 runs (65 atoms): 2,355 to 3,461 s each on 32 vCPUs (AMD EPYC).", "HSE06 single point, in our DFT code (65 atoms): 789 s on 16 vCPUs (AMD EPYC).", "r²SCAN single points that test a closed shell against spin-polarised states, in our DFT code (129 atoms): 803 s on 16 vCPUs (AMD EPYC).", "r²SCAN and HSE06 single points that test a closed shell against spin-polarised states, in our DFT code, 2 runs (65 atoms): 3,387 to 3,718 s each on 16 vCPUs (AMD EPYC).", "r²SCAN and HSE06 single points that test a closed shell against spin-polarised states, in our DFT code, 2 runs (65 atoms): 3,033 to 3,041 s each on 32 vCPUs (AMD EPYC)."]}